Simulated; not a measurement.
{"series": "dissociative adsorption, as the face changes (reaction: SiCl₃CH₃(g) → SiCl₂CH₃* + Cl*; crystal: 4H-SiC; cover of the other sites: H)", "what_changes": "the face", "about": "These values are gathered from the members' own records, and the series may have further members that aren't given here. A pair of members is compared in the methods that have both. The methods disagree on it if two put it in opposite orders, each by more than any stated margin, and it's otherwise too close to tell if one is within that margin. Signs are counted likewise. A percentage is null where the mean size is within the margin. Agreement between methods doesn't show that they're right.", "quantities": [{"quantity": "the barrier from the lowest earlier minimum on the surface to the saddle, in eV", "methods_and_checks": ["Plane-wave PAW DFT on slabs in the DFT code, with no zero-point terms. A learned potential proposed the structures, r²SCAN+rVV10 converged them, and any other method is a single point on those. This sort of step missed our check against measurements. Against 3 measured activation energies of hydrides' and HCl's sticking on Si(001) and Ge(001), with zero-point terms added and the lowest of our mechanisms for each, r²SCAN+rVV10 was off by 0.33 eV on average (98% of their mean size), and too low in each. On the same structures the error was 0.26 eV (77%) in HSE06-D3(BJ), 0.21 eV (62%) in rev-vdW-DF2, 0.19 eV (57%) in RPBE. An apparent activation energy of sticking is only a rough measure of the saddle's energy from the gas. RPBE has no dispersion term, so can put a state that dispersion binds, as it does a large adsorbed molecule, far too high. The methods' agreement is therefore also counted without it."], "members": [{"member": "(000-1) with bilayer steps, at two neighbouring atoms of a step's edge (bare Si and bare Si)", "note": "Its own record lists a doubt. The program warned of one of its states in rev-vdW-DF2 and RPBE.", "r²SCAN+rVV10": 0.48, "HSE06-D3(BJ)": 0.34, "rev-vdW-DF2": 0.21, "RPBE": 0.56}, {"member": "(000-1), at two neighbouring top atoms (bare C and bare C)", "note": "Its own record lists a doubt.", "r²SCAN+rVV10": 1.1, "HSE06-D3(BJ)": 1.02, "rev-vdW-DF2": 0.75, "RPBE": 1.31}, {"member": "(0001) with bilayer steps, at two neighbouring atoms of a step's edge (bare C and bare C)", "note": "Its own record lists a doubt. Its saddle is very loose, or another motion's. The program warned of one of its states in rev-vdW-DF2.", "r²SCAN+rVV10": 1.47, "HSE06-D3(BJ)": 1.27, "rev-vdW-DF2": 1.09, "RPBE": 1.77}, {"member": "(0001), at two neighbouring top atoms (bare Si and bare Si)", "note": "Its own record lists a doubt. The program warned of one of its states in rev-vdW-DF2 and RPBE.", "r²SCAN+rVV10": 0.22, "HSE06-D3(BJ)": 0.03, "rev-vdW-DF2": 0.01, "RPBE": 0.52}], "agreement": {"margin": 0.03, "all methods but RPBE": {"on_each_member's_sign": {"agree": 3, "disagree": 0, "too_close_to_tell": 1}, "on_each_pair's_order": {"agree": 6, "disagree": 0}}, "all methods": {"on_each_member's_sign": {"agree": 3, "disagree": 0, "too_close_to_tell": 1}, "on_each_pair's_order": {"agree": 6, "disagree": 0}}, "HSE06-D3(BJ) against r²SCAN+rVV10": {"on_each_member's_sign": {"agree": 3, "disagree": 0, "too_close_to_tell": 1}, "on_each_pair's_order": {"agree": 6, "disagree": 0}, "mean_difference": -0.152, "mean_absolute_difference_as_percent_of_the_mean_size": 18.7, "mean_absolute_difference_in_changes_between_members_as_percent_of_their_mean_size": 9.4}, "rev-vdW-DF2 against r²SCAN+rVV10": {"on_each_member's_sign": {"agree": 3, "disagree": 0, "too_close_to_tell": 1}, "on_each_pair's_order": {"agree": 6, "disagree": 0}, "mean_difference": -0.302, "mean_absolute_difference_as_percent_of_the_mean_size": 37.0, "mean_absolute_difference_in_changes_between_members_as_percent_of_their_mean_size": 13.5}, "RPBE against r²SCAN+rVV10": {"on_each_member's_sign": {"agree": 4, "disagree": 0}, "on_each_pair's_order": {"agree": 6, "disagree": 0}, "mean_difference": 0.223, "mean_absolute_difference_as_percent_of_the_mean_size": 27.2, "mean_absolute_difference_in_changes_between_members_as_percent_of_their_mean_size": 17.2}}}, {"quantity": "the largest rise on the whole way from the reactants to the products, any desorption included, in eV", "methods_and_checks": ["Plane-wave PAW DFT on slabs in the DFT code, with no zero-point terms. A learned potential proposed the structures, r²SCAN+rVV10 converged them, and any other method is a single point on those. This sort of step missed our check against measurements. Against 3 measured activation energies of hydrides' and HCl's sticking on Si(001) and Ge(001), with zero-point terms added and the lowest of our mechanisms for each, r²SCAN+rVV10 was off by 0.33 eV on average (98% of their mean size), and too low in each. On the same structures the error was 0.26 eV (77%) in HSE06-D3(BJ), 0.21 eV (62%) in rev-vdW-DF2, 0.19 eV (57%) in RPBE. An apparent activation energy of sticking is only a rough measure of the saddle's energy from the gas. RPBE has no dispersion term, so can put a state that dispersion binds, as it does a large adsorbed molecule, far too high. The methods' agreement is therefore also counted without it."], "members": [{"member": "(000-1) with bilayer steps, at two neighbouring atoms of a step's edge (bare Si and bare Si)", "note": "Its own record lists a doubt. The program warned of one of its states in rev-vdW-DF2 and RPBE.", "r²SCAN+rVV10": 0.48, "HSE06-D3(BJ)": 0.34, "rev-vdW-DF2": 0.21, "RPBE": 0.71}, {"member": "(000-1), at two neighbouring top atoms (bare C and bare C)", "note": "Its own record lists a doubt.", "r²SCAN+rVV10": 1.1, "HSE06-D3(BJ)": 1.02, "rev-vdW-DF2": 0.75, "RPBE": 1.49}, {"member": "(0001) with bilayer steps, at two neighbouring atoms of a step's edge (bare C and bare C)", "note": "Its own record lists a doubt. Its saddle is very loose, or another motion's. The program warned of one of its states in rev-vdW-DF2.", "r²SCAN+rVV10": 1.47, "HSE06-D3(BJ)": 1.27, "rev-vdW-DF2": 1.09, "RPBE": 2.01}, {"member": "(0001), at two neighbouring top atoms (bare Si and bare Si)", "note": "Its own record lists a doubt. The program warned of one of its states in rev-vdW-DF2 and RPBE.", "r²SCAN+rVV10": 0.22, "HSE06-D3(BJ)": 0.05, "rev-vdW-DF2": 0.01, "RPBE": 0.69}], "agreement": {"margin": 0.03, "all methods but RPBE": {"on_each_member's_sign": {"agree": 3, "disagree": 0, "too_close_to_tell": 1}, "on_each_pair's_order": {"agree": 6, "disagree": 0}}, "all methods": {"on_each_member's_sign": {"agree": 3, "disagree": 0, "too_close_to_tell": 1}, "on_each_pair's_order": {"agree": 5, "disagree": 0, "too_close_to_tell": 1}}, "HSE06-D3(BJ) against r²SCAN+rVV10": {"on_each_member's_sign": {"agree": 4, "disagree": 0}, "on_each_pair's_order": {"agree": 6, "disagree": 0}, "mean_difference": -0.147, "mean_absolute_difference_as_percent_of_the_mean_size": 18.0, "mean_absolute_difference_in_changes_between_members_as_percent_of_their_mean_size": 8.9}, "rev-vdW-DF2 against r²SCAN+rVV10": {"on_each_member's_sign": {"agree": 3, "disagree": 0, "too_close_to_tell": 1}, "on_each_pair's_order": {"agree": 6, "disagree": 0}, "mean_difference": -0.302, "mean_absolute_difference_as_percent_of_the_mean_size": 37.0, "mean_absolute_difference_in_changes_between_members_as_percent_of_their_mean_size": 13.5}, "RPBE against r²SCAN+rVV10": {"on_each_member's_sign": {"agree": 4, "disagree": 0}, "on_each_pair's_order": {"agree": 5, "disagree": 0, "too_close_to_tell": 1}, "mean_difference": 0.407, "mean_absolute_difference_as_percent_of_the_mean_size": 49.8, "mean_absolute_difference_in_changes_between_members_as_percent_of_their_mean_size": 23.1}}}, {"quantity": "the saddle's energy from the gas, in eV", "methods_and_checks": ["Plane-wave PAW DFT on slabs in the DFT code, with no zero-point terms. A learned potential proposed the structures, r²SCAN+rVV10 converged them, and any other method is a single point on those. This sort of step missed our check against measurements. Against 3 measured activation energies of hydrides' and HCl's sticking on Si(001) and Ge(001), with zero-point terms added and the lowest of our mechanisms for each, r²SCAN+rVV10 was off by 0.33 eV on average (98% of their mean size), and too low in each. On the same structures the error was 0.26 eV (77%) in HSE06-D3(BJ), 0.21 eV (62%) in rev-vdW-DF2, 0.19 eV (57%) in RPBE. An apparent activation energy of sticking is only a rough measure of the saddle's energy from the gas. RPBE has no dispersion term, so can put a state that dispersion binds, as it does a large adsorbed molecule, far too high. The methods' agreement is therefore also counted without it."], "members": [{"member": "(000-1) with bilayer steps, at two neighbouring atoms of a step's edge (bare Si and bare Si)", "note": "Its own record lists a doubt. The program warned of one of its states in RPBE.", "r²SCAN+rVV10": 0.06, "HSE06-D3(BJ)": -0.25, "rev-vdW-DF2": -0.22, "RPBE": 0.71}, {"member": "(000-1), at two neighbouring top atoms (bare C and bare C)", "note": "Its own record lists a doubt.", "r²SCAN+rVV10": 0.67, "HSE06-D3(BJ)": 0.41, "rev-vdW-DF2": 0.32, "RPBE": 1.49}, {"member": "(0001) with bilayer steps, at two neighbouring atoms of a step's edge (bare C and bare C)", "note": "Its own record lists a doubt. Its saddle is very loose, or another motion's.", "r²SCAN+rVV10": 1.08, "HSE06-D3(BJ)": 0.71, "rev-vdW-DF2": 0.69, "RPBE": 2.01}, {"member": "(0001), at two neighbouring top atoms (bare Si and bare Si)", "note": "Its own record lists a doubt.", "r²SCAN+rVV10": -0.1, "HSE06-D3(BJ)": -0.45, "rev-vdW-DF2": -0.35, "RPBE": 0.69}], "agreement": {"margin": 0.03, "all methods but RPBE": {"on_each_member's_sign": {"agree": 3, "disagree": 1}, "on_each_pair's_order": {"agree": 6, "disagree": 0}}, "all methods": {"on_each_member's_sign": {"agree": 2, "disagree": 2}, "on_each_pair's_order": {"agree": 5, "disagree": 0, "too_close_to_tell": 1}}, "HSE06-D3(BJ) against r²SCAN+rVV10": {"on_each_member's_sign": {"agree": 3, "disagree": 1}, "on_each_pair's_order": {"agree": 6, "disagree": 0}, "mean_difference": -0.323, "mean_absolute_difference_as_percent_of_the_mean_size": 67.5, "mean_absolute_difference_in_changes_between_members_as_percent_of_their_mean_size": 8.9}, "rev-vdW-DF2 against r²SCAN+rVV10": {"on_each_member's_sign": {"agree": 3, "disagree": 1}, "on_each_pair's_order": {"agree": 6, "disagree": 0}, "mean_difference": -0.318, "mean_absolute_difference_as_percent_of_the_mean_size": 66.5, "mean_absolute_difference_in_changes_between_members_as_percent_of_their_mean_size": 11.8}, "RPBE against r²SCAN+rVV10": {"on_each_member's_sign": {"agree": 3, "disagree": 1}, "on_each_pair's_order": {"agree": 5, "disagree": 0, "too_close_to_tell": 1}, "mean_difference": 0.797, "mean_absolute_difference_as_percent_of_the_mean_size": 167.0, "mean_absolute_difference_in_changes_between_members_as_percent_of_their_mean_size": 21.0}}}, {"quantity": "the adsorption energy, in eV", "methods_and_checks": ["Plane-wave PAW DFT on slabs in the DFT code, with no zero-point terms. A learned potential proposed the structures, r²SCAN+rVV10 converged them, and any other method is a single point on those. This sort of step missed our check against measurements. Against 3 measured activation energies of hydrides' and HCl's sticking on Si(001) and Ge(001), with zero-point terms added and the lowest of our mechanisms for each, r²SCAN+rVV10 was off by 0.33 eV on average (98% of their mean size), and too low in each. On the same structures the error was 0.26 eV (77%) in HSE06-D3(BJ), 0.21 eV (62%) in rev-vdW-DF2, 0.19 eV (57%) in RPBE. An apparent activation energy of sticking is only a rough measure of the saddle's energy from the gas. RPBE has no dispersion term, so can put a state that dispersion binds, as it does a large adsorbed molecule, far too high. The methods' agreement is therefore also counted without it."], "members": [{"member": "(000-1) with bilayer steps, at two neighbouring atoms of a step's edge (bare Si and bare Si)", "note": "Its own record lists a doubt. The program warned of one of its states in rev-vdW-DF2 and RPBE.", "r²SCAN+rVV10": -0.42, "HSE06-D3(BJ)": -0.59, "rev-vdW-DF2": -0.43, "RPBE": 0.15}, {"member": "(000-1), at two neighbouring top atoms (bare C and bare C)", "note": "Its own record lists a doubt.", "r²SCAN+rVV10": -0.43, "HSE06-D3(BJ)": -0.61, "rev-vdW-DF2": -0.43, "RPBE": 0.18}, {"member": "(0001) with bilayer steps, at two neighbouring atoms of a step's edge (bare C and bare C)", "note": "Its own record lists a doubt. The program warned of one of its states in rev-vdW-DF2.", "r²SCAN+rVV10": -0.4, "HSE06-D3(BJ)": -0.57, "rev-vdW-DF2": -0.4, "RPBE": 0.24}, {"member": "(0001), at two neighbouring top atoms (bare Si and bare Si)", "note": "Its own record lists a doubt. The program warned of one of its states in rev-vdW-DF2 and RPBE.", "r²SCAN+rVV10": -0.32, "HSE06-D3(BJ)": -0.48, "rev-vdW-DF2": -0.33, "RPBE": 0.17}], "agreement": {"margin": 0.03, "all methods but RPBE": {"on_each_member's_sign": {"agree": 4, "disagree": 0}, "on_each_pair's_order": {"agree": 3, "disagree": 0, "too_close_to_tell": 3}}, "all methods": {"on_each_member's_sign": {"agree": 0, "disagree": 4}, "on_each_pair's_order": {"agree": 0, "disagree": 1, "too_close_to_tell": 5}}, "HSE06-D3(BJ) against r²SCAN+rVV10": {"on_each_member's_sign": {"agree": 4, "disagree": 0}, "on_each_pair's_order": {"agree": 3, "disagree": 0, "too_close_to_tell": 3}, "mean_difference": -0.17, "mean_absolute_difference_as_percent_of_the_mean_size": 43.3, "mean_absolute_difference_in_changes_between_members_as_percent_of_their_mean_size": 17.1}, "rev-vdW-DF2 against r²SCAN+rVV10": {"on_each_member's_sign": {"agree": 4, "disagree": 0}, "on_each_pair's_order": {"agree": 3, "disagree": 0, "too_close_to_tell": 3}, "mean_difference": -0.005, "mean_absolute_difference_as_percent_of_the_mean_size": 1.3, "mean_absolute_difference_in_changes_between_members_as_percent_of_their_mean_size": 11.4}, "RPBE against r²SCAN+rVV10": {"on_each_member's_sign": {"agree": 0, "disagree": 4}, "on_each_pair's_order": {"agree": 0, "disagree": 1, "too_close_to_tell": 5}, "mean_difference": 0.578, "mean_absolute_difference_as_percent_of_the_mean_size": 147.1, "mean_absolute_difference_in_changes_between_members_as_percent_of_their_mean_size": 140.0}}}, {"quantity": "the reaction energy, in eV", "methods_and_checks": ["Plane-wave PAW DFT on slabs in the DFT code, with no zero-point terms. A learned potential proposed the structures, r²SCAN+rVV10 converged them, and any other method is a single point on those. This sort of step missed our check against measurements. Against 3 measured activation energies of hydrides' and HCl's sticking on Si(001) and Ge(001), with zero-point terms added and the lowest of our mechanisms for each, r²SCAN+rVV10 was off by 0.33 eV on average (98% of their mean size), and too low in each. On the same structures the error was 0.26 eV (77%) in HSE06-D3(BJ), 0.21 eV (62%) in rev-vdW-DF2, 0.19 eV (57%) in RPBE. An apparent activation energy of sticking is only a rough measure of the saddle's energy from the gas. RPBE has no dispersion term, so can put a state that dispersion binds, as it does a large adsorbed molecule, far too high. The methods' agreement is therefore also counted without it."], "members": [{"member": "(000-1) with bilayer steps, at two neighbouring atoms of a step's edge (bare Si and bare Si)", "note": "Its own record lists a doubt. The program warned of one of its states in RPBE.", "r²SCAN+rVV10": -2.88, "HSE06-D3(BJ)": -3.35, "rev-vdW-DF2": -2.91, "RPBE": -1.58}, {"member": "(000-1), at two neighbouring top atoms (bare C and bare C)", "note": "Its own record lists a doubt.", "r²SCAN+rVV10": -2.37, "HSE06-D3(BJ)": -2.92, "rev-vdW-DF2": -2.6, "RPBE": -1.07}, {"member": "(0001) with bilayer steps, at two neighbouring atoms of a step's edge (bare C and bare C)", "note": "Its own record lists a doubt.", "r²SCAN+rVV10": -0.97, "HSE06-D3(BJ)": -1.55, "rev-vdW-DF2": -1.27, "RPBE": 0.35}, {"member": "(0001), at two neighbouring top atoms (bare Si and bare Si)", "note": "Its own record lists a doubt.", "r²SCAN+rVV10": -2.63, "HSE06-D3(BJ)": -3.14, "rev-vdW-DF2": -2.68, "RPBE": -1.37}], "agreement": {"margin": 0.03, "all methods but RPBE": {"on_each_member's_sign": {"agree": 4, "disagree": 0}, "on_each_pair's_order": {"agree": 6, "disagree": 0}}, "all methods": {"on_each_member's_sign": {"agree": 3, "disagree": 1}, "on_each_pair's_order": {"agree": 6, "disagree": 0}}, "HSE06-D3(BJ) against r²SCAN+rVV10": {"on_each_member's_sign": {"agree": 4, "disagree": 0}, "on_each_pair's_order": {"agree": 6, "disagree": 0}, "mean_difference": -0.528, "mean_absolute_difference_as_percent_of_the_mean_size": 23.8, "mean_absolute_difference_in_changes_between_members_as_percent_of_their_mean_size": 6.2}, "rev-vdW-DF2 against r²SCAN+rVV10": {"on_each_member's_sign": {"agree": 4, "disagree": 0}, "on_each_pair's_order": {"agree": 6, "disagree": 0}, "mean_difference": -0.153, "mean_absolute_difference_as_percent_of_the_mean_size": 6.9, "mean_absolute_difference_in_changes_between_members_as_percent_of_their_mean_size": 16.5}, "RPBE against r²SCAN+rVV10": {"on_each_member's_sign": {"agree": 3, "disagree": 1}, "on_each_pair's_order": {"agree": 6, "disagree": 0}, "mean_difference": 1.29, "mean_absolute_difference_as_percent_of_the_mean_size": 58.5, "mean_absolute_difference_in_changes_between_members_as_percent_of_their_mean_size": 3.0}}}]}